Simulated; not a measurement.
{"formula": "Tm", "space_group": "P6_3/mmc", "property": "the elastic constants, and the bulk, shear and Young's moduli", "method": {"name": "small strains, starting from the crystal as relaxed in rev-vdW-DF2", "program": "VASP 6.6.1", "run_in": "rev-vdW-DF2", "as_run": ["VASP strained the relaxed crystal, in rev-vdW-DF2."], "in_general": "The cell is strained slightly along each independent direction, its atoms are relaxed, and the elastic constants are read from the stresses, in the ground state's own method and magnetic order. The moduli are Hill's means for a dense polycrystal at 0 K. They say how a perfect crystal gives at first, and nothing of when it yields or breaks. Our DFT code, VASP or ABINIT gives the forces and stresses, and our own scripts fit the constants to them. Outside our DFT code they also relax the atoms, and they correct VASP's stress for its cutoff.", "caveats": ["Our PAW files hold the 4f electrons of Tm in the core, as those of a trivalent ion, so its 4f moments and levels are left out unless a method treats that shell by name."]}, "notes": ["VASP strained the relaxed crystal, in rev-vdW-DF2."], "values": {"bulk_modulus_in_GPa": 48, "shear_modulus_in_GPa": 32, "Young's_modulus_in_GPa": 78}, "structure": {"cell": {"a": 3.517, "c": 5.459}, "sites": [["Tm", "2c", "1/3", "2/3", 0.25]], "relaxed_in": "rev-vdW-DF2", "starting_structure": "a measured one from the Crystallography Open Database"}, "notes_on_the_results": {"notes": ["Elastic constants in GPa (atoms relaxed under strains of about 2%, x along a and y in the plane of a and b): C₁₁ = 90.7, C₁₂ = 27.9, C₁₃ = 25.2, C₃₃ = 96.0, C₄₄ = 30.7.", "A polycrystal, by Hill's mean: bulk modulus 48.2 GPa, shear modulus 31.8 GPa, Young's modulus 78.2 GPa, Poisson's ratio 0.23."]}, "run_times": {"this_calculation": ["The learned potential PET-OMat, finite-difference Hessian to precondition DFT's relaxation, 4 runs (2 atoms): 1 to 13 s each on 4 vCPUs (AMD EPYC), summing to 28 s.", "VASP, rev-vdW-DF2 relaxation in a fixed cell for the elastic constants, 4 runs (2 atoms, 7,935 k-points): from 29 s (1 step) to 6.5 min (3 steps) on 16 vCPUs (AMD EPYC), summing to 11 min.", "Together these used 2.9 vCPU-hours."]}}